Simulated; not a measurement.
{"formula": "Fe2CoGe", "space_group": "F-43m", "property": "vacancy", "of": {"defect": "Co vacancy", "charge": 0}, "method": {"name": "r²SCAN supercell, relaxed in a fixed cell", "program": "dft", "known_error": "In 25 pure metals the vacancy's energy was 0.3 eV from the measured one on average and up to 1.1 eV off; no alloy or metallic compound was checked, and of magnetic compounds only two oxides, whose O vacancies were 0.3 and 0.9 eV too high."}, "notes": ["It is in a ferromagnetic supercell of 64 atoms that repeats every 9.9 Å.", "In the compound the chemical potential of Co is at most its element's, and wherever it is lower, the vacancy costs less by as much.", "The remaining notes are on the crystal's structure and ground state.", "r²SCAN puts the magnetic metals Cr, Fe and Co too low in energy beside many of their compounds, so one that has been made can seem unstable, most of all where that element is among its competing phases.", "r²SCAN can give a metal moments that are too large, or that the real one lacks, and can choose the wrong order."], "structure": {"cell": {"a": 5.692}, "sites": [["Fe", "4a", 0, 0, 0], ["Fe", "4c", 0.25, 0.25, 0.25], ["Co", "4b", 0.5, 0.5, 0.5], ["Ge", "4d", 0.75, 0.75, 0.75]], "relaxed_in": "r²SCAN", "starting_structure": "a calculated one from the Materials Cloud three-dimensional crystals database, as copied in the data set Massive Atomic Diversity"}, "values": {"formation_energy_with_its_atom_put_in_its_element_eV": 1.01, "the_same_with_no_atom_moved_eV": 1.12, "element_as": "ferromagnetic fcc Co (space group Fm-3m, lower in r²SCAN than its usual form)", "change_of_net_moment_muB": -1.1}, "ground_state": {"method": "r²SCAN", "program": "dft", "energy_above_hull_meV_per_atom": 47, "magnetic_order": "ferromagnetic"}, "notes_on_the_results": {"notes": ["Relaxing moves the nearest atoms: 10 Fe by under 0.01 Å on average; 4 Ge by 0.10 Å inwards on average.", "A learned potential (PET-OMat) gave DFT its first guess, and found no other low minimum by pushing the atoms around this vacancy."]}, "run_times": {"this_property": ["The learned potential PET-OMat, relaxations of a supercell with a vacancy (63 atoms, 1 defect position): 32 s on 16 vCPUs (Intel Xeon).", "r²SCAN relaxation in a fixed cell, 2 runs (3×3×3 k-mesh, spin-polarised, 4 steps): 76 s (63 atoms) and 84 s (64 atoms) on 16 vCPUs (AMD EPYC).", "r²SCAN single point, 2 runs (4 atoms, spin-polarised): 7 s (432 k-points) and 16 s (3,456 k-points) on 4 vCPUs (AMD EPYC).", "r²SCAN single point, 2 runs (63 atoms, spin-polarised): 65 s (3×3×3 k-mesh) and 3.5 min (6×6×6 k-mesh) on 16 vCPUs (AMD EPYC).", "Together these used 2.1 vCPU-hours.", "Its runs, timed or not, include those on the perfect crystal, but not any shared ones behind its element's energy."]}}